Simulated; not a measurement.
{"formula": "K3Y2BiS6", "space_group": "C2/m", "property": "refractive index and optical absorption", "method": {"name": "r²SCAN+rVV10 by independent particles, moved to HSE06's gap, without excitons, local fields, phonons or spin–orbit coupling", "program": "dft", "known_error": "In our tests on 54 crystals with direct gaps over 1.2 eV, it missed the refractive index measured below the gap by 3% on average, while Abbe numbers were about a quarter too high, and absorption near the edge was often only half the measured."}, "notes": ["If p, d or f levels of Bi form a band edge, spin–orbit coupling mixes them, which can brighten a weak or forbidden transition, though not one that parity forbids, and can shrink the spread between polarisations.", "The onsets share the error of HSE06's gap. In our tests on 56 compounds of Tl, Pb or Bi, HSE06 without spin–orbit coupling missed the measured gap by 0.5 eV on average, and was usually too wide.", "Coordinates of k are in the reciprocal axes of the conventional cell.", "The remaining notes are on the crystal's structure and ground state.", "Without spin–orbit coupling, the gap in r²SCAN+rVV10 of a compound of Pb, Bi or Po can be far wider than the real one, as it is in PbTe and Bi₂Te₃.", "With spin–orbit coupling a gap in r²SCAN+rVV10 is usually too narrow, so it needn't be nearer the real one than the gap without."], "caution": "Some of these results are doubtful; see the notes after them.", "structure": {"cell": {"a": 7.032, "b": 12.176, "c": 7.635, "beta": 107.88}, "sites": [["K", "2a", 0, 0, 0], ["K", "4g", 0, 0.336, 0], ["Y", "4h", 0, 0.1669, 0.5], ["Bi", "2d", 0, 0.5, 0.5], ["S", "4i", 0.2278, 0, 0.7065], ["S", "8j", 0.2397, 0.3295, 0.7073]], "relaxed_in": "r²SCAN+rVV10", "starting_structure": "a calculated one from the Alexandria database"}, "values": {"refractive_index_at_long_wavelengths": 2.31, "electronic_permittivity": 5.35, "refractive_index_at_589_nm": 2.44, "refractive_index_at_589_nm_by_polarisation": {"perpendicular to the ab plane": 2.32, "along b": 2.5, "along a": 2.5}, "birefringence_at_long_wavelengths": 0.148, "birefringence_at_589_nm": 0.187, "abbe_number": 14, "onset_of_direct_absorption_at_1_per_μm_eV": 3.89, "onset_above_band_gap_eV": 0.32, "onset_of_direct_absorption_at_10_per_μm_eV": 4.07, "direct_absorption_at_589_nm_per_μm": 0, "efficiency_of_an_ideal_solar_cell_0.5_μm_thick_by_direct_absorption_percent": 0.1}, "ground_state": {"method": "r²SCAN+rVV10", "program": "dft", "energy_above_hull_meV_per_atom": 0, "magnetic_order": "none"}, "notes_on_the_results": {"notes": ["Every transition is moved up by 0.55 eV, which makes the least direct gap 3.89 eV, as in HSE06. The band gap in HSE06 is 3.57 eV, and without phonons nothing is absorbed between the two.", "The transition across r²SCAN+rVV10's least direct gap, at a point near k = (0, 0.76, 0), is weak: its Kane energy 2|p|²/m is 0.45 eV, as a mean over polarisations. The first transition at that point whose mean Kane energy is 1 eV or more lies 0.57 eV higher.", "Some polarisation reaches 1 per μm at 3.89 eV, and at 4.05 eV all of them do, a spread of 0.16 eV. The first polarisation lies along b and the last perpendicular to the ab plane, 90° apart.", "Up to 11 eV, the mean ε₂, smoothed by 0.1 eV, has peaks of 12 at 5.0 eV, 6.6 at 7.0 eV and 5.4 at 8.4 eV.", "Spin–orbit coupling, which is left out, narrows the least direct gap by 0.74 eV, and may move the onsets by as much. A solar cell's efficiency could be far from this one."]}, "run_times": {"this_property": ["HSE06 single point with band energies (12 atoms, 3×3×3 k-mesh, bands at 8 k-points): 30 s on 16 vCPUs (Intel Xeon).", "r²SCAN+rVV10 single point with independent-particle optics (12 atoms, 63 k-points, 117 bands, k·p interpolation between the k-points): 61 s on 4 vCPUs (AMD EPYC).", "r²SCAN+rVV10 single point with independent-particle optics (12 atoms, 63 k-points, 1 k-point for the optics, 35 empty bands): 25 s on 4 vCPUs (AMD EPYC).", "Together these used 14 vCPU-minutes."]}}